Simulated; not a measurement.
{"formula": "Ba5Ti2N6", "space_group": "P-1", "property": "surface energy and band edges", "of": {"face": "(1 0 0)", "termination": "Ba, with Ba at 1.15 Å beneath it as cut"}, "method": {"name": "r²SCAN on a slab, with HSE06 for the band edges that are marked so", "program": "dft", "known_error": "In our tests on ten faces, ionisation energies were on average 0.4 eV off in HSE06 and 0.8 in r²SCAN, and up to 1.1 and 1.7 too low (MgO), and seven faces' affinities 0.3 and 0.4 eV off on average, and up to 0.9 and 1.2; the surface energy is untested."}, "notes": ["The band edges are the crystal's own, and leave out the face's states in the gap.", "The cut isn't flat, but goes round some atoms.", "The slab is bare and stoichiometric. A learned potential (PET-OMat) chose its cut and starting positions, from which r²SCAN relaxed it, with its middle held. A reconstruction may have been missed.", "The remaining notes are on the crystal's structure and ground state.", "The gap in r²SCAN is typically 20 to 30% too narrow, by our tests."], "caution": "Some of these results are doubtful; see the notes after them.", "values": {"surface_energy_J_per_m2": 0.59, "ionisation_energy_eV": 1.8, "electron_affinity_eV": -0.02, "ionisation_energy_hse06_eV": 2.07, "electron_affinity_hse06_eV": -0.35, "gap_at_face_eV": 1.0, "empty_surface_states_below_conduction_bottom_eV": 0.82, "tensile_surface_stress_averaged_over_directions_N_per_m": 1.3, "outer_atoms_move_out_from_slab_middle_A": {"Ba": -0.24}}, "structure": {"cell": {"a": 6.546, "b": 9.455, "c": 9.835, "alpha": 106.36, "beta": 101.71, "gamma": 108.93}, "sites": [["Ba", "2i", 0.0369, 0.224, 0.047], ["Ba", "2i", 0.1588, 0.3626, 0.446], ["Ba", "2i", 0.1934, 0.4834, 0.8593], ["Ba", "2i", 0.2071, 0.9464, 0.3973], ["Ba", "2i", 0.4248, 0.0906, 0.8753], ["Ti", "2i", 0.4452, 0.6529, 0.3081], ["Ti", "2i", 0.469, 0.7426, 0.7081], ["N", "2i", 0.2331, 0.7453, 0.795], ["N", "2i", 0.2432, 0.6623, 0.1491], ["N", "2i", 0.2548, 0.1986, 0.6659], ["N", "2i", 0.2632, 0.0665, 0.1767], ["N", "2i", 0.3746, 0.7175, 0.4964], ["N", "2i", 0.4557, 0.4369, 0.2734]], "relaxed_in": "r²SCAN", "starting_structure": "a calculated one from the Materials Project", "slab": {"atoms": 78, "thickness_A": 17.6, "surface_cell": {"a": 9.45, "b": 9.83, "gamma": 106.4}}}, "ground_state": {"method": "r²SCAN", "program": "dft", "energy_above_hull_meV_per_atom": 0, "magnetic_order": "none"}, "notes_on_the_results": {"notes": ["The lowest of the face's empty states lies only 0.80 eV under the vacuum level, and so may reach well outside the face.", "The cut breaks 11.2 Ba–N (2.71 to 2.82 Å) bonds per nm², besides 2.2 Ba–N (3.52 Å) contacts, for the two new faces together."]}, "run_times": {"this_property": ["The learned potential PET-OMat, first guess at the structure, which DFT may not use (26 atoms): 9 s on 4 vCPUs (AMD EPYC).", "The learned potential PET-OMat, screening and relaxations of candidate slabs, 5 runs: from 10 s (at most 128 atoms) to 7.9 min (at most 128 atoms, 15 faces) on 16 vCPUs, summing to 19 min.", "r²SCAN relaxation in a fixed cell, 5 runs (cell with vacuum): from 30 s (52 atoms, 6 k-points, 7 steps) to 3.3 min (130 atoms, 2 k-points, 12 steps) on 16 vCPUs (AMD EPYC), summing to 7.3 min.", "r²SCAN single point, 10 runs: from 16 s (26 atoms, 60 k-points) to 90 s (130 atoms, 6 k-points, cell with vacuum) on 16 vCPUs (AMD EPYC), summing to 6.2 min.", "r²SCAN single point with band energies, 3 runs: from 9 s (26 atoms, 24 k-points, bands at 1 k-point) to 2.2 min (78 atoms, 15 k-points, bands at 17 k-points, cell with vacuum) on 16 vCPUs (AMD EPYC), summing to 3.5 min.", "r²SCAN single point with band energies (26 atoms, 18 k-points, bands at 1 k-point): 19 s on 4 vCPUs (AMD EPYC).", "HSE06 single point with band energies (26 atoms, 24 k-points, bands at 2 k-points): 29 s on 32 vCPUs (AMD EPYC).", "HSE06 single point, 2 runs (52 atoms, cell with vacuum): 96 min (6 k-points) and 2.1 h (4 k-points) on 16 vCPUs (AMD EPYC).", "Together these used 68 vCPU-hours.", "These runs were for 3 cuts of its faces together."]}}